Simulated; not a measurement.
{"material": "amorphous SiO₂/largely crystalline HfO₂ with an oxide layer of 50% Ta and 50% Zr, at 10.9×10¹⁴ cations/cm²", "family": "thinner and thicker dipole layers between amorphous silica and largely crystalline hafnia", "design": {"dopant": "Ta", "codopant": "Zr", "share": 50, "cations": 12}, "added_cations_1e14_per_cm2": {"Ta": 5.44, "Zr": 5.44}, "method": "Learned potentials made this structure. NEP89 quenched the two films, and PET-MAD relaxed them, and then, with every mass set to 25 u, melted the middle of the stack at 5000 K, held it at 3200 K for 4.5 ps, cooled it to 1400 K in 9 ps and then to 100 K, and relaxed it. r²SCAN at 500 eV (PAW, Γ point, dipole correction) then relaxed it for up to 12 steps, towards 0.12 eV/Å. Atoms tagged 0 stayed where the potentials put them, and those tagged 2 moved as one body. The undoped stacks' and crystalline oxides' values were calculated beforehand in the DFT code, with the same PAW files. A threshold shift is the vacuum step of a blank, which is the same stack with a layer of HfO₂, less this stack's. The blank's layer has as many cations as this one. What HSE06 adds to the blank is taken from a blank with eight. No cell was tested for whether bonds still join the silica to the hafnia.", "check_against_measurements": "At this dose the method failed its check. With La, Al and Y, mean shifts from the blank were 0.37 V off, where predicting no shift gives 0.29, though the three came out in the measured order. From the stack with no layer, which wasn't the check's zero, they were 0.20 V off. The measured values were interpolated or scaled from other doses, and the other elements and quantities are unchecked at this one. Measured with Ta alone, in other stacks: about +0.1 V from a cap of unknown dose (Sato et al., VLSI Symposium 2008). No measured shift was compared for Zr.", "limits": "There is no silicon channel, gate metal or fixed charge, and the layer was put at the interface by hand. The potentials have no explicit long-range electrostatics. PET-MAD's energies favour large dipoles more than r²SCAN's do, so it probably exaggerates differences between layers. The slab's free faces can set its gap. The melt's height is fixed by an assumed volume for each oxide, which the added thickness mostly repeats.", "note": "This is one small glass. Its step scatters from glass to glass by 0.6 to 1.2 V, depending on the layer, so only the mean of many is a prediction. A state's shares are as the DFT code divides it among the atoms, and another division would give other shares.", "zero_of_the_shifts": "The blank only adds HfO₂ to HfO₂, which should shift nothing, yet its vacuum step lies 0.41 ± 0.05 V from that of the stack with no layer, for an unknown cause. So the zero of these shifts is unsure by about that much, and those from the blank were mostly more negative than the measured ones. This layer's mean shift is negative from the blank and positive from the stack with no layer, so the calculation doesn't show which way it moves a threshold.", "threshold_shift_of_all_cells_V": {"mean": -0.177, "standard_error": 0.065, "cells": 128, "mean_from_the_stack_with_no_layer": 0.232}, "r2SCAN": {"vacuum_step_hafnia_less_silica_eV": -0.732, "slab_gap_eV": 3.531, "highest_filled_state_shares": {"O": 0.95, "Si": 0.0, "Hf": 0.05, "Zr": 0.0, "Ta": 0.0}, "lowest_empty_state_shares": {"O": 0.36, "Si": 0.02, "Hf": 0.04, "Zr": 0.05, "Ta": 0.54}, "threshold_shift_V": -0.615, "largest_force_left_eV_per_angstrom": 0.532, "dopants": {"Ta": {"effective_coordination_number": 4.94, "oxygen_bond_angstrom": 1.924, "share_of_its_oxygens_on_Si": 0.28, "share_of_its_oxygens_on_Hf": 0.45}, "Zr": {"effective_coordination_number": 5.29, "oxygen_bond_angstrom": 2.057, "share_of_its_oxygens_on_Si": 0.22, "share_of_its_oxygens_on_Hf": 0.48}}, "Si_O_Si_bridges": 42, "oxygens_on_one_Si": 12, "O_O_bonds": 0}, "HSE06_on_that_structure": {"vacuum_step_hafnia_less_silica_eV": -0.788, "slab_gap_eV": 4.615}, "structure_from_the_learned_potentials": {"cell_angstrom": [10.5, 10.5, 31.0], "elements": "O Si Si Si O O O Si O O O O O O O Si O O Si Si O O Si O O Si O O Si O Si O Si O Si O O O Si O O O O O Si Si O O O Si O O O O Si O O Si O O O O O Si O Si O Si Si Si O O O O Hf O O O Hf Hf O Hf O Hf Hf O O Hf O O O O Hf O O O O Hf Hf O O O Hf O O Hf O O O O Hf O Hf Hf O O Hf Hf Hf O O O O O O O O O Hf O O Hf Hf Hf Hf O O O O Hf O O O O Zr O O O O Ta O O O O O O O Ta O O O Ta O Zr O O O Zr O Zr O Ta O O Zr O Ta Ta O O O Zr O", "tags": "000101011001010100111011011100010111100000010000100101010111101011000101121212111112222212121112122222221121222112121211212212111121221211222111111111111111111111111111111111111111111", "positions_angstrom": [[7.743, 0.365, 5.577], [9.655, 6.299, 8.195], [7.18, 1.645, 6.452], [8.184, 6.736, 10.93], [1.966, 5.513, 5.779], [2.55, 3.945, 9.656], [10.245, 7.582, 7.41], [2.976, 9.222, 10.235], [3.343, 0.143, 11.016], [6.762, 8.245, 5.382], [7.498, 1.3, 8.03], [10.349, 10.311, 10.544], [8.402, 5.485, 7.545], [4.838, 0.887, 17.972], [0.429, 5.288, 8.117], [8.265, 1.882, 13.222], [3.124, 0.401, 6.803], [3.268, 7.054, 7.541], [1.845, 8.584, 12.919], [1.61, 3.738, 10.936], [6.68, 7.247, 10.698], [9.973, 4.476, 5.825], [5.089, 7.098, 10.846], [5.172, 0.038, 13.195], [5.882, 6.712, 7.37], [9.498, 4.549, 12.163], [9.302, 1.846, 9.97], [7.532, 10.145, 10.061], [1.796, 0.036, 7.673], [5.55, 1.588, 6.252], [4.544, 6.226, 8.128], [2.069, 8.358, 11.313], [3.195, 3.532, 8.22], [9.129, 6.803, 9.62], [3.55, 2.499, 14.558], [2.322, 2.485, 15.678], [3.638, 5.148, 19.623], [1.057, 1.199, 8.568], [6.973, 10.341, 8.579], [4.412, 6.795, 5.243], [4.245, 4.676, 7.745], [9.366, 8.758, 5.391], [4.045, 2.17, 8.328], [2.388, 4.392, 12.193], [7.913, 9.271, 5.971], [8.308, 4.665, 6.148], [7.144, 5.593, 5.344], [2.264, 9.379, 8.718], [0.145, 4.449, 11.021], [2.872, 6.86, 5.963], [5.365, 10.351, 8.221], [4.623, 6.064, 9.712], [7.734, 9.245, 7.62], [4.42, 8.481, 10.293], [6.051, 6.814, 5.758], [1.268, 2.147, 11.023], [7.751, 3.126, 6.122], [8.814, 0.422, 10.67], [1.822, 3.713, 17.963], [10.101, 2.383, 16.256], [8.825, 7.665, 12.058], [1.903, 3.441, 7.208], [8.18, 5.176, 11.462], [0.908, 4.65, 6.684], [4.595, 6.512, 12.276], [3.667, 0.348, 12.61], [0.64, 10.018, 6.702], [0.274, 8.526, 6.211], [4.538, 0.976, 7.37], [0.358, 1.298, 9.996], [1.712, 7.989, 5.573], [8.4, 0.692, 12.165], [0.633, 5.553, 19.913], [2.155, 5.856, 23.936], [9.88, 2.416, 21.687], [10.128, 2.36, 23.729], [7.65, 1.009, 18.321], [2.156, 9.356, 23.939], [4.655, 2.314, 21.618], [2.04, 4.024, 20.324], [6.104, 0.821, 22.1], [10.009, 5.955, 21.666], [1.039, 7.23, 17.92], [3.622, 9.355, 25.336], [6.286, 0.612, 24.234], [7.401, 2.363, 23.937], [4.874, 5.861, 23.752], [6.286, 7.61, 24.235], [2.672, 8.904, 16.819], [4.917, 0.609, 25.709], [3.258, 2.298, 19.841], [7.732, 4.112, 25.753], [7.381, 0.645, 20.496], [6.024, 4.09, 22.01], [0.826, 4.173, 22.072], [7.399, 9.362, 23.939], [8.822, 0.586, 21.916], [3.622, 2.354, 25.336], [8.878, 2.36, 25.317], [10.171, 7.61, 25.684], [7.73, 0.613, 25.752], [10.127, 5.859, 23.729], [3.62, 5.855, 25.334], [4.873, 9.36, 23.753], [8.646, 7.551, 21.733], [8.74, 0.992, 16.56], [2.474, 7.604, 25.753], [9.883, 9.951, 16.9], [2.474, 4.105, 25.752], [4.917, 7.606, 25.71], [1.042, 0.605, 24.217], [1.879, 0.681, 18.18], [2.012, 7.157, 16.016], [1.042, 4.105, 24.214], [0.645, 7.636, 22.1], [2.473, 0.605, 25.757], [7.381, 4.19, 20.44], [8.878, 5.859, 25.317], [4.574, 5.79, 21.515], [0.786, 0.55, 22.101], [10.172, 4.107, 25.685], [6.057, 5.902, 19.99], [10.169, 0.61, 25.685], [4.917, 4.109, 25.71], [5.986, 7.61, 22.022], [4.874, 2.362, 23.753], [3.493, 0.618, 21.86], [4.207, 7.391, 18.576], [4.339, 9.158, 21.707], [3.452, 4.025, 21.839], [2.156, 2.354, 23.938], [9.87, 9.28, 21.613], [1.041, 7.606, 24.214], [8.877, 9.36, 25.317], [7.138, 7.762, 20.33], [7.4, 5.86, 23.938], [3.464, 7.403, 21.661], [9.954, 4.898, 17.1], [7.732, 7.61, 25.751], [6.286, 4.111, 24.235], [10.127, 9.36, 23.729], [4.713, 3.587, 17.612], [1.573, 5.044, 15.175], [8.799, 4.272, 21.886], [3.336, 5.48, 13.426], [7.988, 7.586, 14.714], [0.75, 2.381, 20.215], [8.346, 9.393, 20.134], [5.735, 9.475, 20.281], [10.001, 6.165, 18.418], [8.428, 2.421, 20.311], [6.705, 2.239, 13.43], [0.304, 8.776, 13.264], [6.747, 9.859, 15.749], [4.517, 1.47, 15.385], [3.209, 9.554, 19.884], [8.651, 5.91, 19.857], [0.873, 3.775, 16.35], [6.433, 8.659, 18.19], [3.258, 1.843, 13.109], [9.955, 5.564, 13.357], [6.182, 0.798, 14.671], [9.229, 3.124, 12.911], [3.235, 2.073, 17.673], [4.16, 3.964, 14.378], [0.134, 7.365, 15.445], [6.274, 6.242, 17.033], [0.93, 9.389, 17.942], [7.349, 3.93, 18.359], [1.96, 0.647, 20.44], [8.876, 7.553, 17.87], [4.685, 5.718, 17.966], [3.589, 5.959, 16.47], [5.96, 2.382, 19.983], [7.347, 7.877, 16.627], [8.434, 0.943, 14.559], [6.328, 2.471, 17.958], [9.59, 7.377, 13.828], [2.696, 9.847, 13.423], [6.872, 2.09, 16.163], [0.511, 9.612, 19.902], [4.535, 9.334, 18.396], [2.424, 7.336, 13.893]]}, "structure_after_r2SCAN": {"cell_angstrom": [10.5, 10.5, 31.0], "elements": "O Si Si Si O O O Si O O O O O O O Si O O Si Si O O Si O O Si O O Si O Si O Si O Si O O O Si O O O O O Si Si O O O Si O O O O Si O O Si O O O O O Si O Si O Si Si Si O O O O Hf O O O Hf Hf O Hf O Hf Hf O O Hf O O O O Hf O O O O Hf Hf O O O Hf O O Hf O O O O Hf O Hf Hf O O Hf Hf Hf O O O O O O O O O Hf O O Hf Hf Hf Hf O O O O Hf O O O O Zr O O O O Ta O O O O O O O Ta O O O Ta O Zr O O O Zr O Zr O Ta O O Zr O Ta Ta O O O Zr O", "tags": "000101011001010100111011011100010111100000010000100101010111101011000101121212111112222212121112122222221121222112121211212212111121221211222111111111111111111111111111111111111111111", "positions_angstrom": [[7.743, 0.365, 5.577], [9.655, 6.299, 8.195], [7.18, 1.645, 6.452], [8.126, 6.721, 10.863], [1.966, 5.513, 5.779], [2.515, 3.949, 9.639], [10.245, 7.582, 7.41], [3.028, 9.338, 10.223], [3.457, 0.245, 11.035], [6.762, 8.245, 5.382], [7.498, 1.3, 8.03], [10.358, 10.331, 10.546], [8.402, 5.485, 7.545], [5.095, 1.57, 18.022], [0.429, 5.288, 8.117], [8.223, 1.869, 13.24], [3.124, 0.401, 6.803], [3.268, 7.054, 7.541], [1.722, 8.824, 12.817], [1.583, 3.793, 10.941], [6.647, 7.237, 10.536], [9.973, 4.476, 5.825], [5.065, 7.175, 10.792], [4.989, 0.186, 13.47], [5.882, 6.712, 7.37], [9.41, 4.584, 12.19], [9.283, 1.857, 10.01], [7.53, 10.18, 10.072], [1.796, 0.036, 7.673], [5.55, 1.588, 6.252], [4.544, 6.226, 8.128], [2.07, 8.515, 11.262], [3.195, 3.532, 8.22], [9.148, 6.806, 9.616], [3.538, 2.833, 14.505], [2.339, 2.851, 15.628], [3.793, 6.021, 19.523], [1.057, 1.199, 8.568], [6.973, 10.341, 8.579], [4.412, 6.795, 5.243], [4.245, 4.676, 7.745], [9.366, 8.758, 5.391], [4.045, 2.17, 8.328], [2.394, 4.519, 12.134], [7.913, 9.271, 5.971], [8.308, 4.665, 6.148], [7.144, 5.593, 5.344], [2.264, 9.379, 8.718], [0.107, 4.479, 11.09], [2.872, 6.86, 5.963], [5.365, 10.351, 8.221], [4.534, 6.11, 9.715], [7.734, 9.245, 7.62], [4.447, 8.569, 10.22], [6.051, 6.814, 5.758], [1.252, 2.188, 11.024], [7.751, 3.126, 6.122], [8.82, 0.422, 10.713], [2.052, 4.245, 17.84], [10.146, 2.9, 16.131], [8.683, 7.684, 11.998], [1.903, 3.441, 7.208], [8.117, 5.165, 11.395], [0.908, 4.65, 6.684], [4.578, 6.716, 12.253], [3.598, 0.539, 12.655], [0.64, 10.018, 6.702], [0.274, 8.526, 6.211], [4.538, 0.976, 7.37], [0.348, 1.325, 9.998], [1.712, 7.989, 5.573], [8.454, 0.638, 12.244], [0.849, 6.155, 19.845], [2.496, 6.59, 23.943], [10.204, 3.143, 21.685], [10.469, 3.095, 23.736], [7.83, 1.664, 18.365], [2.496, 10.09, 23.946], [4.96, 3.038, 21.622], [2.31, 4.702, 20.277], [6.432, 1.56, 22.099], [10.365, 6.683, 21.658], [1.115, 7.903, 17.864], [3.962, 10.089, 25.343], [6.626, 1.346, 24.241], [7.742, 3.097, 23.944], [5.214, 6.595, 23.759], [6.626, 8.344, 24.242], [2.242, 9.59, 16.25], [5.257, 1.343, 25.716], [3.543, 3.0, 19.802], [8.072, 4.846, 25.76], [7.75, 1.35, 20.532], [6.347, 4.78, 22.046], [1.169, 4.879, 22.057], [7.739, 10.096, 23.946], [9.182, 1.315, 21.936], [3.962, 3.089, 25.343], [9.219, 3.094, 25.324], [10.511, 8.345, 25.691], [8.071, 1.347, 25.759], [10.467, 6.594, 23.736], [3.961, 6.589, 25.341], [5.214, 10.095, 23.76], [9.033, 8.259, 21.81], [8.833, 1.546, 16.591], [2.814, 8.339, 25.76], [9.926, 10.528, 17.073], [2.814, 4.839, 25.759], [5.257, 8.341, 25.717], [1.382, 1.34, 24.224], [2.174, 1.278, 18.158], [1.913, 7.714, 15.873], [1.382, 4.839, 24.222], [1.024, 8.337, 22.098], [2.814, 1.339, 25.764], [7.655, 4.91, 20.446], [9.219, 6.593, 25.324], [4.888, 6.537, 21.585], [1.15, 1.252, 22.094], [10.512, 4.841, 25.692], [6.328, 6.616, 20.124], [10.509, 1.344, 25.692], [5.257, 4.843, 25.718], [6.324, 8.381, 22.078], [5.215, 3.096, 23.76], [3.821, 1.34, 21.857], [4.35, 8.3, 17.941], [4.727, 9.922, 21.713], [3.783, 4.77, 21.74], [2.497, 3.088, 23.946], [10.265, 10.002, 21.622], [1.381, 8.34, 24.222], [9.218, 10.094, 25.324], [7.522, 8.431, 20.415], [7.741, 6.595, 23.945], [3.829, 8.182, 21.641], [10.198, 5.348, 17.164], [8.072, 8.344, 25.758], [6.626, 4.845, 24.242], [10.467, 10.094, 23.736], [4.914, 4.243, 17.581], [1.596, 5.305, 14.899], [9.118, 5.022, 21.844], [3.217, 5.736, 13.363], [7.922, 8.035, 14.665], [1.053, 3.046, 20.205], [8.74, 10.088, 20.172], [6.186, 10.238, 20.312], [10.159, 6.749, 18.34], [8.733, 3.147, 20.321], [6.653, 2.227, 13.365], [0.161, 8.867, 13.11], [6.379, 10.163, 16.085], [4.517, 1.938, 15.476], [3.71, 10.27, 19.843], [8.896, 6.707, 19.85], [0.979, 4.232, 16.264], [6.875, 8.939, 18.428], [3.293, 2.081, 13.101], [9.729, 5.639, 13.394], [6.089, 1.073, 14.834], [9.144, 3.141, 12.91], [3.455, 2.687, 17.588], [4.167, 4.286, 14.298], [0.065, 7.483, 15.318], [6.224, 6.603, 16.906], [1.13, 10.061, 17.868], [7.646, 4.598, 18.326], [2.311, 1.303, 20.404], [8.972, 7.86, 17.476], [4.562, 6.447, 17.815], [3.375, 6.416, 16.401], [6.241, 3.143, 19.973], [7.269, 8.227, 16.583], [8.329, 1.05, 14.681], [6.527, 3.202, 17.97], [9.452, 7.517, 13.768], [2.39, 10.197, 13.298], [6.924, 2.506, 16.168], [0.925, 10.254, 19.925], [5.182, 10.074, 18.478], [2.398, 7.663, 13.791]]}, "run_times": ["melt and quench of 2 cells with the learned potential PET-MAD, 64 runs (183 atoms): 2,191 to 5,471 s each on 4 vCPUs (AMD EPYC, Intel Xeon).", "r²SCAN relaxation, 128 runs (183 atoms): 156 to 1,100 s each on 16 vCPUs (AMD EPYC, Intel Xeon).", "HSE06 single point, 4 runs (183 atoms): 549 to 808 s each on 16 vCPUs (AMD EPYC)."]}